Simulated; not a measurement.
{"formula": "CaGa2O4", "space_group": "Fd-3m", "property": "spin–orbit splittings at the band edges", "method": {"name": "r²SCAN with spin–orbit coupling", "program": "dft", "known_error": "In our tests on 11 semiconductors with no atom heavier than tellurium, r²SCAN's split-off energies were typically 5% under the measured ones (in Carrier and Wei, arXiv:cond-mat/0403409), while its gaps are usually too narrow, and its spin splittings have had only one test against measurement (Sakano et al., arXiv:1205.3005)."}, "notes": ["The bands, and so the gap, were made self-consistent with spin–orbit coupling, with no atom moved.", "The crystal has an inversion, which with time reversal keeps every level twofold, so no band's spins are split.", "The remaining notes are on the crystal's structure and ground state.", "The gap in r²SCAN is typically 20 to 30% too narrow, by our tests."], "structure": {"origin_choice": 2, "cell": {"a": 8.689}, "sites": [["Ca", "8a", 0.125, 0.125, 0.125], ["Ga", "16d", 0.5, 0.5, 0.5], ["O", "32e", 0.2685, 0.2685, 0.2685]], "relaxed_in": "r²SCAN", "starting_structure": "a calculated one from the Open Quantum Materials Database"}, "values": {"r²SCAN_gap_without_the_coupling_eV": 3.47, "r²SCAN_gap_with_the_coupling_eV": 3.47, "valence_top_at": "X", "conduction_bottom_at": "Γ", "valence_spin_splitting_meV": 0, "valence_spin_splitting_coefficient_α_eV_Å": 0, "conduction_spin_splitting_meV": 0, "conduction_spin_splitting_coefficient_α_eV_Å": 0}, "ground_state": {"method": "r²SCAN", "program": "dft", "energy_above_hull_meV_per_atom": 93, "magnetic_order": "none"}, "notes_on_the_results": {"notes": ["Without the coupling, neither edge is a threefold level that lies clear of the other bands, so no split-off energy is given.", "The remaining notes are on the crystal's structure and ground state.", "The crystal lies 93 meV per atom above another structure of this formula, a measured one (COD 2002270) in space group Pna2_1."]}, "run_times": {"this_property": ["r²SCAN+SOC single point with band energies (14 atoms, 4×4×4 k-mesh, with a search for the band edges over many further k-points): 6 s on 16 vCPUs (AMD EPYC)."]}}